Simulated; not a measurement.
{"formula": "BaZn2AlSi", "space_group": "Imm2", "property": "orbital make-up of the electronic states", "method": {"name": "r²SCAN, with Löwdin's projections of the states", "program": "our DFT code", "known_error": "In our tests on 61 crystals, our DFT code and VASP agreed within 0.05 eV on a centre and 1 point on a share nine times in ten, but another choice of orbitals often changes a share by 10 to 60% of itself, and typically moves a centre by 0.1 eV, or by 0.3 for an early metal's d and 0.7 for a metal's p."}, "notes": ["Our DFT code projects the states on free atoms' orbitals, made orthogonal by Löwdin's method, and our own script averages over energy, so counts and shares are approximate.", "A shell's centre is the mean energy of the middle 80% of its filled states, over all its element's atoms, and its marks are the means around their 10% and 90% points. Its count includes its share of the bonds, so a formally empty shell has one too.", "In our tests against measurement (in arXiv:1505.05245 and arXiv:2007.11150), r²SCAN put the d states of Zn and Cd 1.6 to 3.2 eV too high.", "Energies are from the Fermi level, and states are counted down to −17 eV. A shell may have gaps between its marks, so its centre is a mean and needn't be a level. Weight in a distant band can pull a mark far out, and the centre too.", "Densities of states are of both spins, and are converged to about 5%, except beside narrow peaks and in dips. Those at the Fermi level are averaged over about 0.1 eV, so beside a steep edge they take in its tail.", "The rest of the states lies in shells that aren't named, such as most elements' outer s, or in no orbital, as between the atoms. Most metals' empty p shells aren't projected on, so their neighbours' counts and shares take in part of that weight.", "The empty d shell of Ba is projected on for the shares, and not for the counts.", "The d shell of Ba is wide enough to take in part of the neighbours' states, so its weight at the Fermi level can be too high.", "These states are calculated without spin–orbit coupling, which would split Ba 5p."], "values": {"filled_shells": {"Ba 5p": {"electrons_per_atom": 6.0, "centre_eV": -13.36, "lower_mark_eV": -13.6, "upper_mark_eV": -12.0}, "Zn 3d": {"electrons_per_atom": 10.0, "centre_eV": -7.43, "lower_mark_eV": -7.7, "upper_mark_eV": -7.1}, "Al 3p": {"electrons_per_atom": 2.7, "centre_eV": -3.25, "lower_mark_eV": -8.6, "upper_mark_eV": -0.6}, "Si 3p": {"electrons_per_atom": 3.7, "centre_eV": -2.7, "lower_mark_eV": -6.3, "upper_mark_eV": -0.8}}, "states_at_the_fermi_level_per_eV_per_atom": 0.27, "mean_states_per_eV_per_atom_in_ranges_from_the_fermi_level": {"−1.5 to 0 eV": 0.4, "−0.3 to 0 eV": 0.35, "0 to 0.3 eV": 0.2, "0 to 1.5 eV": 0.32}, "shares_at_the_fermi_level_percent": {"Ba 5d": 32, "Al 3p": 21, "Si 3p": 16, "Zn 3d": 1, "the rest": 30}, "states_at_the_fermi_level_per_eV_per_atom_of_its_element": {"Ba 5d": 0.43, "Zn 3d": 0.009, "Al 3p": 0.28, "Si 3p": 0.22}}, "structure": {"cell": {"a": 4.323, "b": 4.417, "c": 11.137}, "sites": [["Ba", "2a", 0, 0, 0], ["Zn", "2a", 0, 0, 0.3805], ["Zn", "2b", 0, 0.5, 0.7498], ["Al", "2b", 0, 0.5, 0.2502], ["Si", "2a", 0, 0, 0.6171]], "relaxed_in": "r²SCAN", "starting_structure": "a calculated one from the Alexandria database"}, "ground_state": {"method": "r²SCAN", "program": "our DFT code", "energy_above_hull_meV_per_atom": 27, "magnetic_order": "none"}, "notes_on_the_results": {"notes": ["Within 1.5 eV of the Fermi level the density of states, per eV and atom and averaged over about 0.1 eV, is highest (0.59) at +1.25 eV. Within 1.5 eV of the Fermi level it is lowest (0.18) at +0.20 eV."]}, "run_times": {"this_property": ["Our DFT code, r²SCAN single point with density of states, 2 runs (5 atoms, 9×9×9 k-mesh, 16×16×16 k-mesh for the density of states): 20 to 21 s each on 16 vCPUs (AMD EPYC).", "Of these, the runs added for the analysis of the shells (methods run: r²SCAN) used 5.6 vCPU-minutes.", "Of these, the runs added for the analysis of the Fermi level (methods run: r²SCAN) used 5.3 vCPU-minutes.", "A calculation may also rest on runs that weren't added for it."]}}